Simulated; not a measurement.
{"formula": "LiCu3TiS4", "space_group": "P-43m", "property": "the gap, split-off energies, and Rashba and valley splittings of an insulator", "method": {"name": "a study of the band edges with spin–orbit coupling, starting from the crystal as relaxed in r²SCAN", "program": "dft", "settings": {"functional": "r2SCAN"}, "run_in": "r²SCAN with spin–orbit coupling", "as_run": ["The DFT code calculated the crystal again in r²SCAN with spin–orbit coupling, self-consistently and with no atom moved."], "in_general": "The DFT code finds the band edges self-consistently with spin–orbit coupling, on the ground state's structure. A Rashba or other linear coefficient is half the slope at which the spins' branches part, from where time reversal joins them. In r²SCAN, split-off energies lie typically 5% under the measurements in Carrier and Wei (arXiv:cond-mat/0403409). One giant Rashba splitting matches Sakano's photoemission (arXiv:1205.3005). The gaps are too narrow. The DFT code gives the levels and spins. Our own scripts take their differences and slopes, and take the crystal field out of a split-off energy by Hopfield's model."}, "notes": ["The DFT code calculated the crystal again in r²SCAN with spin–orbit coupling, self-consistently and with no atom moved."], "structure": {"cell": {"a": 5.475}, "sites": [["Li", "1a", 0, 0, 0], ["Cu", "3c", 0, 0.5, 0.5], ["Ti", "1b", 0.5, 0.5, 0.5], ["S", "4e", 0.2603, 0.2603, 0.2603]], "relaxed_in": "r²SCAN", "starting_structure": "a calculated one, made by putting other elements into a structure from the Materials Project or the Crystallography Open Database and relaxing it with the learned potential PET-OMat"}, "values": {"band_gap_with_spin–orbit_coupling_in_r²SCAN_in_eV": 1.68, "split-off_energy_of_the_valence_edge_in_r²SCAN_in_eV": 0.056, "spin_splitting_at_the_valence_edge_in_r²SCAN_in_meV": 0, "linear_coefficient_of_the_valence_edge's_spin_splitting_in_r²SCAN_in_eV_Å": 0, "share_of_Rashba's_pattern_in_the_valence_edge's_spins_in_r²SCAN_in_%": 0, "share_of_the_valence_edge's_spins_on_one_axis_in_r²SCAN_in_%": null, "overall_share_of_the_valence_edge's_spins_on_one_axis_in_r²SCAN_in_%": null, "split-off_energy_of_the_conduction_edge_in_r²SCAN_in_eV": null, "spin_splitting_at_the_conduction_edge_in_r²SCAN_in_meV": 0, "linear_coefficient_of_the_conduction_edge's_spin_splitting_in_r²SCAN_in_eV_Å": 0.04, "share_of_Rashba's_pattern_in_the_conduction_edge's_spins_in_r²SCAN_in_%": 0, "share_of_the_conduction_edge's_spins_on_one_axis_in_r²SCAN_in_%": null, "overall_share_of_the_conduction_edge's_spins_on_one_axis_in_r²SCAN_in_%": null, "valley_splitting_of_the_valence_edge_in_r²SCAN_in_meV": 0}, "notes_on_the_results": {"notes": ["Band gap with the coupling: 1.68 eV, indirect, from R to X, against 1.72 eV without it.", "Without the coupling, the valence edge at R is a threefold level. With it, the edge there is twofold, counting spins, and a fourfold level lies 56 meV lower, which is the split-off energy. The coupling has the reverse of its sign in p orbitals, so papers often give this energy a minus sign.", "Without the coupling, the conduction edge isn't a threefold level that lies clear of the other bands, so it gets no split-off energy.", "Spins at the valence edge: the band's two branches lie within 1 meV of each other. Near R they have no splitting that is linear in k, or one with a coefficient under 0.05 eV Å.", "Spins at the conduction edge: the band's two branches lie within 1 meV of each other. Near X they have no splitting that is linear in k, or one with a coefficient under 0.05 eV Å. The fit gives about 0.037, which is too small for this tool to resolve."]}, "run_times": {"this_calculation": ["r²SCAN+SOC single point with band energies (9 atoms, 54 k-points, with a search for the band edges over many further k-points): 9 s on 16 vCPUs (AMD EPYC)."]}}